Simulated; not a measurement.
{"material": "amorphous La₃₀Si₂₈Al₂₇Mg₁₅ oxide", "family": "silicate glasses and oxynitrides", "design": {"base": "Al", "second": "Si", "second_percent": 28, "third": "Mg", "third_percent": 15, "fourth": "La", "fourth_percent": 30, "nitrogen": 0}, "nominal_atomic_percent": {"Al": 10.53, "La": 11.7, "Mg": 5.85, "O": 61.01, "Si": 10.92}, "method": "One cell of this glass, which learned potentials quenched from the melt and DFT then relaxed. One cell's values scatter about the glass's. Springs kept the hot anions from pairing. So fast a quench leaves more disorder than a real glass has, and the composition may really crystallise or unmix. VASP then calculated the cells in r²SCAN+rVV10 at one k-point, without spin. A cell counts as relaxed if no force is over 0.15 eV/Å. A learned potential proposes how the ions follow a strain or a field, and directions in which it slides are pinned. That can leave one cell's modulus a fifth too high. The moduli are Voigt's averages, an upper bound. Neighbours are counted within 1.32 times the cation's usual distance to its three nearest anions, and their means are over the cations. The mean bond length averages each kind of bond's median. The formation energy is from the elements' crystals and molecules, whose runs had their own cutoff and k-meshes, with no correction. The electrons' responses are plain r²SCAN's. The spectrum is of independent electrons on a finer mesh, with the empty bands raised by HSE06's shift. Tauc's line is fitted where α is 30,000 to 200,000 per cm, and no gap is given where it ends well below the cells' lowest transitions. The index is at 633 nm, from ε∞ in a finite field, with that spectrum's dispersion.", "check_against_measurements": {"summary": "Against measurements on dense films and bulk glasses of oxides and oxynitrides, this method's mean error, and its root-mean-square error in a change, were: density 1% low and 5% (45 cases); Young's modulus 18% low and 21% (29 cases); index 1% high and 3% (34 cases); dielectric constant κ 3% low and 37% (76 cases); Tauc gap 13% low and 23% (31 cases, and 1 with no value). Over amorphous materials of all sorts, they were 1% high and 2% for 50 bond lengths, and 1% high and 13% for 53 coordination numbers. No formation energy or thermal conductivity was compared.", "properties": {"density": {"bar": "met", "least_change_taken_as_resolved": "12%"}, "Young's modulus": {"bar": "missed, with an error in a change of 21% (23% among films), against a bar of 11% and 64% for predicting no change", "least_change_taken_as_resolved": "26%"}, "refractive index": {"bar": "missed, with an error in a change of 4.1% among films, against a bar of 3.5% and 19% for predicting no change", "least_change_taken_as_resolved": "7%"}, "dielectric constant κ": {"bar": "missed, with an error in a change of 37% (45% among films), against a bar of 15% and 90% for predicting no change", "least_change_taken_as_resolved": "57%"}, "Tauc gap": {"bar": "missed, with an error in a change of 23%, against a bar of 9% and 39% for predicting no change", "least_change_taken_as_resolved": "26%"}, "mean bond length": {"bar": "missed, with an error in a change of 2.7% among films, against a bar of 2% and 22% for predicting no change", "least_change_taken_as_resolved": "4%"}, "mean coordination number": {"bar": "missed, with an error in a change of 13% (15% among films), against a bar of 10% and 69% for predicting no change", "least_change_taken_as_resolved": "17%"}}}, "atoms_in_the_cell": {"Al": 10, "La": 12, "Mg": 5, "O": 60, "Si": 11}, "density_g_per_cm3": 4.038, "youngs_modulus_gpa": 68.108, "mean_coordination": 5.079, "mean_bond_length_angstrom": 2.122, "formation_energy_ev_per_atom": -3.305, "bulk_modulus_gpa": 62.272, "shear_modulus_gpa": 25.843, "failures": [], "structure_from_the_learned_potential": {"cubic_cell_side_angstrom": 11.111, "positions_angstrom": {"Al": [[7.438, 2.094, 5.611], [2.597, 1.924, 7.66], [10.293, 1.695, 0.201], [2.491, 8.247, 5.309], [3.719, 1.408, 2.189], [8.152, 2.564, 1.565], [9.433, 6.732, 11.084], [8.461, 4.811, 6.432], [3.282, 6.37, 0.717], [7.64, 6.053, 8.941]], "La": [[7.355, 1.567, 9.023], [1.781, 3.72, 1.308], [4.554, 0.259, 5.41], [0.708, 7.598, 2.996], [0.878, 4.45, 6.064], [3.665, 5.501, 4.162], [5.151, 8.974, 2.648], [5.607, 7.805, 6.81], [4.937, 4.218, 7.732], [10.613, 7.58, 7.205], [0.256, 9.697, 10.699], [10.846, 10.93, 5.533]], "Mg": [[9.751, 3.04, 3.812], [6.334, 4.629, 0.242], [8.463, 9.525, 8.39], [5.49, 7.428, 10.468], [4.249, 10.707, 8.892]], "O": [[5.903, 6.349, 8.87], [7.971, 10.299, 1.734], [10.128, 6.205, 1.499], [1.978, 1.546, 2.481], [10.316, 0.151, 1.083], [8.145, 6.365, 3.178], [10.821, 6.724, 9.975], [4.483, 0.01, 2.818], [6.396, 2.024, 4.188], [1.878, 7.853, 9.304], [8.603, 3.38, 5.412], [1.068, 8.482, 1.137], [7.359, 5.99, 5.677], [3.28, 2.591, 9.195], [8.85, 1.445, 2.746], [2.41, 5.892, 2.146], [0.118, 1.106, 9.98], [6.442, 8.689, 0.483], [8.726, 4.006, 2.342], [10.078, 10.165, 3.464], [2.185, 5.591, 10.631], [0.86, 8.917, 5.52], [5.619, 3.339, 10.046], [0.076, 1.971, 4.462], [10.933, 3.013, 1.07], [2.615, 10.213, 10.025], [2.884, 3.377, 6.717], [7.984, 5.781, 10.679], [9.994, 5.605, 6.538], [10.515, 5.058, 3.796], [4.522, 5.89, 6.29], [5.234, 0.826, 9.953], [7.992, 10.401, 10.093], [0.899, 1.38, 7.505], [8.473, 7.534, 8.431], [8.951, 9.272, 6.253], [4.499, 8.728, 9.042], [6.125, 4.626, 3.743], [10.569, 10.297, 8.272], [3.819, 9.049, 6.097], [3.673, 0.592, 7.413], [7.761, 4.568, 8.011], [2.373, 0.972, 4.979], [3.033, 8.187, 3.607], [8.596, 2.147, 11.063], [5.691, 7.102, 3.977], [1.16, 5.687, 8.095], [1.863, 6.506, 5.318], [4.267, 2.922, 3.04], [6.302, 2.276, 6.928], [9.129, 8.452, 0.204], [6.892, 10.307, 7.401], [6.465, 3.036, 1.644], [6.484, 9.695, 4.904], [4.947, 5.877, 0.667], [3.719, 2.138, 0.594], [8.277, 0.544, 5.523], [1.932, 3.645, 3.971], [9.422, 1.527, 8.005], [3.64, 8.022, 0.212]], "Si": [[6.884, 6.049, 4.146], [9.401, 5.419, 2.702], [1.645, 2.03, 4.021], [5.853, 3.12, 3.164], [10.789, 0.841, 8.445], [7.642, 10.204, 5.918], [1.237, 6.326, 9.541], [7.842, 9.472, 0.305], [9.317, 11.018, 2.358], [3.133, 8.707, 9.929], [4.441, 2.198, 10.262]]}}, "structure_relaxed_by_dft": {"cubic_cell_side_angstrom": 11.102, "positions_angstrom": {"Al": [[7.443, 2.092, 5.61], [2.598, 1.925, 7.647], [10.285, 1.693, 0.207], [2.5, 8.243, 5.316], [3.705, 1.409, 2.191], [8.141, 2.568, 1.563], [9.434, 6.743, 11.081], [8.457, 4.819, 6.425], [3.273, 6.372, 0.728], [7.64, 6.043, 8.935]], "La": [[7.347, 1.565, 9.031], [1.775, 3.723, 1.302], [4.55, 0.253, 5.407], [0.712, 7.607, 3.018], [0.86, 4.442, 6.062], [3.661, 5.493, 4.163], [5.173, 8.982, 2.635], [5.615, 7.794, 6.822], [4.939, 4.211, 7.723], [10.619, 7.6, 7.202], [0.281, 9.696, 10.702], [10.833, 10.933, 5.521]], "Mg": [[9.736, 3.041, 3.796], [6.332, 4.627, 0.242], [8.453, 9.523, 8.374], [5.485, 7.404, 10.467], [4.271, 10.682, 8.866]], "O": [[5.897, 6.323, 8.869], [7.947, 10.298, 1.728], [10.126, 6.211, 1.503], [1.964, 1.548, 2.475], [10.296, 0.144, 1.077], [8.145, 6.372, 3.186], [10.812, 6.745, 9.966], [4.471, 0.018, 2.838], [6.393, 2.026, 4.194], [1.884, 7.851, 9.286], [8.603, 3.383, 5.411], [1.085, 8.454, 1.13], [7.334, 5.98, 5.679], [3.274, 2.589, 9.186], [8.839, 1.45, 2.746], [2.405, 5.882, 2.154], [0.112, 1.109, 9.972], [6.44, 8.674, 0.473], [8.694, 4.017, 2.335], [10.06, 10.155, 3.466], [2.178, 5.592, 10.627], [0.866, 8.924, 5.504], [5.618, 3.333, 10.038], [0.066, 1.985, 4.472], [10.906, 3.011, 1.098], [2.63, 10.211, 10.017], [2.895, 3.374, 6.698], [7.981, 5.786, 10.677], [9.982, 5.629, 6.519], [10.506, 5.043, 3.797], [4.517, 5.889, 6.29], [5.228, 0.813, 9.951], [7.976, 10.404, 10.07], [0.898, 1.394, 7.499], [8.455, 7.533, 8.418], [8.953, 9.264, 6.237], [4.512, 8.706, 9.032], [6.118, 4.624, 3.734], [10.61, 10.252, 8.276], [3.825, 9.038, 6.115], [3.677, 0.596, 7.407], [7.77, 4.558, 8.008], [2.365, 0.972, 4.974], [3.046, 8.18, 3.615], [8.589, 2.144, 11.053], [5.677, 7.096, 3.959], [1.145, 5.671, 8.09], [1.842, 6.512, 5.32], [4.253, 2.92, 3.051], [6.301, 2.263, 6.927], [9.129, 8.463, 0.198], [6.868, 10.277, 7.371], [6.449, 3.019, 1.64], [6.479, 9.674, 4.873], [4.936, 5.86, 0.669], [3.715, 2.147, 0.599], [8.263, 0.537, 5.501], [1.928, 3.65, 3.967], [9.4, 1.443, 7.977], [3.646, 8.011, 0.21]], "Si": [[6.873, 6.046, 4.139], [9.396, 5.419, 2.7], [1.636, 2.034, 4.015], [5.844, 3.115, 3.163], [10.794, 0.814, 8.438], [7.636, 10.184, 5.893], [1.232, 6.328, 9.531], [7.835, 9.473, 0.294], [9.297, 11.01, 2.355], [3.141, 8.7, 9.92], [4.436, 2.192, 10.256]]}}, "run_times": ["melt and quench on the learned potential PET-MAD-S 1.6 (with VASP's single points, to correct its pressure), 6 runs (97 to 100 atoms): 6,671 to 7,805 s each on 4 vCPUs (AMD EPYC).", "r²SCAN+rVV10 relaxation in VASP, 6 runs (97 to 100 atoms): 335 to 1,725 s each on 16 vCPUs (AMD EPYC, Intel Xeon).", "r²SCAN response to a field in VASP, 4 runs (100 atoms): 1,223 to 2,153 s each on 16 vCPUs (AMD EPYC, Intel Xeon).", "r²SCAN+rVV10 force constants in VASP, 4 runs (100 atoms): 841 to 1,372 s each on 16 vCPUs (AMD EPYC).", "r²SCAN+rVV10 elastic constants in VASP, 6 runs (97 to 100 atoms): 1,210 to 2,910 s each on 16 vCPUs (AMD EPYC, Intel Xeon).", "HSE06 levels in VASP, 4 runs (100 atoms): 226 to 365 s each on 16 vCPUs (AMD EPYC).", "r²SCAN optical spectrum in VASP, 4 runs (100 atoms): 567 to 1,029 s each on 16 vCPUs (AMD EPYC)."]}